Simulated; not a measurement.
{"formula": "Rb2Cd(CO3)2", "space_group": "R-3m", "property": "refractive index and optical absorption", "method": {"name": "r²SCAN by independent particles, moved to HSE06's gap, without excitons, local fields, phonons or spin–orbit coupling", "program": "dft", "known_error": "In our tests on 54 crystals with direct gaps over 1.2 eV, it missed the refractive index measured below the gap by 3% on average, while Abbe numbers were about a quarter too high, and absorption near the edge was often only half the measured."}, "notes": ["Local fields, which are strong in a molecule or a molecular ion, would lower the index most along its bonds, and can halve the birefringence, though they hardly changed a carbonate's.", "The remaining notes are on the crystal's structure and ground state.", "The gap in r²SCAN is typically 20 to 30% too narrow, by our tests."], "structure": {"cell": {"a": 5.425, "c": 18.507}, "sites": [["Rb", "6c", 0, 0, 0.2093], ["Cd", "3a", 0, 0, 0], ["C", "6c", 0, 0, 0.4059], ["O", "18h", 0.1374, 0.8626, 0.5924]], "relaxed_in": "r²SCAN", "starting_structure": "a calculated one, made by putting other elements into a structure from the Materials Project or the Crystallography Open Database and relaxing it with the learned potential PET-OMat"}, "values": {"refractive_index_at_long_wavelengths": 1.64, "electronic_permittivity": 2.68, "refractive_index_at_589_nm": 1.65, "refractive_index_at_589_nm_by_polarisation": {"across c": 1.7, "along c": 1.55}, "birefringence_at_long_wavelengths": 0.147, "birefringence_at_589_nm": 0.157, "abbe_number": 60, "onset_of_direct_absorption_at_1_per_μm_eV": 6.03, "onset_above_band_gap_eV": 1.36, "onset_of_direct_absorption_at_10_per_μm_eV": 6.47, "direct_absorption_at_589_nm_per_μm": 0, "efficiency_of_an_ideal_solar_cell_0.5_μm_thick_by_direct_absorption_percent": 0.0}, "ground_state": {"method": "r²SCAN", "program": "dft", "energy_above_hull_meV_per_atom": 9, "magnetic_order": "none"}, "notes_on_the_results": {"notes": ["Every transition is moved up by 1.28 eV, which makes the least direct gap 4.67 eV, as in HSE06. That is also its band gap.", "The transition across r²SCAN's least direct gap, at Γ, is forbidden or nearly so: its Kane energy 2|p|²/m is under 0.01 eV. The first transition at that point whose mean Kane energy is 1 eV or more lies 1.56 eV higher.", "Direct absorption that is under 1 per μm, but can still matter in a thick piece, begins at the least direct gap of 4.67 eV.", "Some polarisation reaches 1 per μm at 5.96 eV, and at 6.56 eV all of them do, a spread of 0.60 eV. By axis, it is first reached at 5.96 eV across c and 6.56 eV along c.", "Up to 12 eV, the mean ε₂, smoothed by 0.1 eV, has peaks of 0.97 at 7.1 eV and 3.3 at 9.0 eV.", "The onsets share the error of HSE06's gap. In our tests on crystals other than halides to which it gave 4 to 6 eV, HSE06 missed 14 measured band gaps by 0.4 eV on average, nearly always too narrow, and 28 edges of absorption by as much, either way."]}, "run_times": {"this_property": ["HSE06 single point with band energies (11 atoms, 36 k-points, bands at 3 k-points): 9 s on 16 vCPUs (AMD EPYC 9R45).", "r²SCAN single point with independent-particle optics (11 atoms, 100 k-points, 75 bands, k·p interpolation between the k-points): 22 s on 4 vCPUs (Intel Xeon).", "r²SCAN single point with independent-particle optics (11 atoms, 100 k-points, 1 k-point for the optics, 18 empty bands): 9 s on 4 vCPUs (Intel Xeon).", "Together these used 4.5 vCPU-minutes."]}}